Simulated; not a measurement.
{"formula": "Ca2MgGa3Al4", "space_group": "P-4m2", "property": "Bader charges", "method": {"name": "r²SCAN, with Bader's analysis of the density", "program": "our DFT code", "known_error": "In our tests on over 100 crystals, our DFT code's and VASP's mean charges of an element differed by 0.01 e in the median, and by about 0.3 e at most, in perchlorates, where our DFT code's match a calculation with all the electrons."}, "notes": ["Sites are numbered by element in the order of the structure's list, and are given only where an element's atoms differ by 0.05 e or more.", "A Bader charge is not an oxidation state: in a salt it's usually smaller, and in an alloy it also counts how the atoms share the space.", "Our own script averages the atoms' charges, and gives any maximum of the density on a bond between two like atoms of a non-metal or metalloid to those atoms.", "Electrons between the atoms, as in an electride, count as an atom's unless the density has a maximum there."], "structure": {"cell": {"a": 4.281, "c": 11.255}, "sites": [["Ca", "2g", 0, 0.5, 0.2578], ["Mg", "1a", 0, 0, 0], ["Ga", "1b", 0.5, 0.5, 0], ["Ga", "2g", 0, 0.5, 0.6342], ["Al", "1c", 0.5, 0.5, 0.5], ["Al", "1d", 0, 0, 0.5], ["Al", "2g", 0, 0.5, 0.8555]], "relaxed_in": "r²SCAN", "starting_structure": "a calculated one from the Alexandria database"}, "values": {"mean_charges_e": {"Ca": 1.37, "Mg": 1.46, "Ga": -1.96, "Al": 0.42}, "charges_of_unlike_sites_e": {"Ga1": -1.46, "Ga2": -2.21, "Al1": 1.06, "Al2": 1.04, "Al3": -0.22}, "mean_basin_volumes_Å3": {"Ca": 15.0, "Mg": 7.0, "Ga": 31.6, "Al": 18.6}}, "ground_state": {"method": "r²SCAN", "program": "our DFT code", "energy_above_hull_meV_per_atom": 44, "magnetic_order": "none"}, "run_times": {"this_property": ["Our DFT code, r²SCAN single point with Bader charges (10 atoms, 384 k-points): 28 s on 4 vCPUs (AMD EPYC)."]}}